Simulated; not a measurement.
{"formula": "NbCr2Si6", "space_group": "C222", "property": "relaxed structure and formation energy", "method": {"name": "r²SCAN", "program": "dft", "known_error": "On magnetic metals in our tests, it missed measured formation enthalpies by 0.08 eV per atom and volumes by 2% on average. Its competing phases and elements may have used any of our builds. Put on one zero, their energies agreed within 0.13 meV per atom in nine of ten, but about one magnetic run in fifty ended in another state."}, "notes": ["A learned potential took the relaxation's first steps, and DFT finished it. No distortion of lower symmetry was looked for, except any that an order of spins or orbitals brings, so the crystal may be unstable against one.", "The hull is built from a list of measured and predicted phases of these elements, in the same method. Most of those were relaxed by a learned potential and then loosely by DFT, which in a few left the potential's cell as it was.", "In our tests the cohesive energies of 22 transition metals missed by 0.4 eV per atom on average, and a compound carries its elements' errors in proportion.", "A label such as Si1 counts that element's sites, in the structure's order.", "The formation energy is relative to bcc Nb, antiferromagnetic bcc Cr and diamond Si.", "Our list of phases has no other structure of this formula, so none was compared.", "r²SCAN puts the magnetic metals Cr, Fe and Co too low in energy beside many of their compounds, so one that has been made can seem unstable, most of all where that element is among its competing phases. In our tests, the formation energies of CoSb, Co₂P, Zr₂Co, HfCo₂, FeGe, FeSi and Cr₃Si lay about 0.1 to 0.2 eV per atom above measured ones, but those of Pt's alloys with Cr or Fe (CrPt₃, FePt, FePt₃ and Fe₃Pt) lay about as far below.", "r²SCAN can give a metal moments that are too large, or that the real one lacks, and can choose the wrong order."], "caution": "Some of these results are doubtful; see the notes after them.", "structure": {"cell": {"a": 4.58, "b": 7.823, "c": 6.392}, "sites": [["Nb", "2a", 0, 0, 0], ["Cr", "4k", 0.25, 0.25, 0.6612], ["Si", "4g", 0, 0.335, 0], ["Si", "8l", 0.24, 0.4163, 0.34]], "relaxed_in": "r²SCAN", "before_relaxation": {"source": "a guess, made by putting other elements into a known structure and scaling its cell", "space_group": "C222", "cell": {"a": 4.551, "b": 7.849, "c": 6.441}, "sites": [["Nb", "2a", 0, 0, 0], ["Cr", "4k", 0.25, 0.25, 0.6644], ["Si", "4g", 0, 0.3352, 0], ["Si", "8l", 0.2464, 0.4172, 0.3341]]}}, "values": {"formation_energy_eV_per_atom": -0.269, "energy_above_hull_meV_per_atom": 87, "cohesive_energy_eV_per_atom": 4.87, "band_gap_eV": 0.0, "states_at_fermi_level_per_eV_per_atom": 0.14, "unenhanced_sommerfeld_coefficient_mJ_per_K2_per_mol_of_atoms": 0.33, "density_g_per_cm3": 5.3, "volume_Å3_per_atom": 12.72, "magnetic_order": "antiferromagnetic", "kind_of_order_is_decided_in_this_method": false, "net_moment_μB_per_formula_unit": 0.0, "dimensions_of_bonding": 3, "is_polar": false, "nearest_neighbours_Å": {"Cr–Si": 2.43, "Si–Si": 2.43, "Nb–Si": 2.56}, "neighbours": {"Nb": "10 Si (4 at 2.56, 2 at 2.62 and 4 at 2.63 Å) and 4 Cr at 3.13 Å", "Cr": "10 Si at 2.43 to 2.67 Å, 2 Cr at 3.08 Å and 2 Nb at 3.13 Å", "Si1": "5 Si (2 at 2.52, 1 at 2.58 and 2 at 2.65 Å), 2 Cr at 2.54 Å and 3 Nb (1 at 2.62 and 2 at 2.63 Å)", "Si2": "5 Si at 2.43 to 2.72 Å, 4 Cr at 2.43 to 2.67 Å and 1 Nb at 2.56 Å"}, "lowest_mixture_of_other_formulas": [{"formula": "CrSi2", "space_group": "I4/mmm", "share_of_atoms": 0.667, "formation_energy_eV_per_atom": -0.267, "structure_is_from": "the Materials Project"}, {"formula": "NbSi2", "space_group": "P6_422", "share_of_atoms": 0.333, "formation_energy_eV_per_atom": -0.535, "structure_is_from": "the Materials Project"}], "energy_above_that_mixture_meV_per_atom": 87}, "notes_on_the_results": {"notes": ["The states at the Fermi level are averaged over about 0.1 eV. Its bands overlap so little that this average may be what gives it most of them, so they and the Sommerfeld coefficient are only rough.", "The CrSi₂ in the mixture lies 21 meV per atom below a measured form, which is in space group P6_422 (COD 1532201).", "The magnetic order is undecided, since the lowest states are too close to rank with confidence.", "It has no gap, as the valence and conduction bands overlap, by at least 0.16 eV."]}, "run_times": {"relaxation_and_ground_state": ["The learned potential PET-OMat, first guess at the structure, which DFT may not use (9 atoms): 12 s on 4 vCPUs (AMD EPYC).", "r²SCAN single point, 5 runs (9 atoms): from 10 s (96 k-points, spin-polarised) to 29 s (240 k-points, spin-polarised, light settings) on 4 vCPUs (AMD EPYC), summing to 85 s.", "r²SCAN single point, 14 runs (spin-polarised): from 7 s (18 atoms, 144 k-points, light settings) to 33 s (36 atoms, 72 k-points, light settings) on 16 vCPUs (AMD EPYC), summing to 4.0 min.", "r²SCAN relaxation, 4 runs (spin-polarised): from 13 s (9 atoms, 320 k-points, 6 steps) to 49 s (18 atoms, 384 k-points, 5 steps) on 16 vCPUs (AMD EPYC), summing to 2.0 min.", "r²SCAN single point (9 atoms, 288 k-points, spin-polarised, light settings): 2.0 min on 4 vCPUs (AMD EPYC).", "r²SCAN single point (18 atoms, 144 k-points, spin-polarised, light settings): 29 s on 16 vCPUs (AMD EPYC).", "r²SCAN single point with band energies, 3 runs (18 atoms, 384 k-points, spin-polarised): from 32 s (bands at 22 k-points) to 60 s (bands at 176 k-points) on 16 vCPUs (AMD EPYC), summing to 2.1 min.", "Together these used 2.5 vCPU-hours."]}}